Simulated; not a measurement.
{"material": "amorphous In₅₀Sn₅₀ oxide", "family": "amorphous oxide semiconductors", "design": {"base": "Sn", "second": "In", "second_percent": 50, "third": null, "third_percent": 0, "fourth": null, "fourth_percent": 0}, "nominal_atomic_percent": {"In": 18.18, "O": 63.64, "Sn": 18.18}, "method": "One cell of this glass, which learned potentials quenched from the melt and DFT then relaxed. One cell's values scatter about the glass's. Springs kept the hot anions from pairing. So fast a quench leaves more disorder than a real glass has, and the composition may really crystallise or unmix. VASP then calculated the cells in r²SCAN+rVV10 at one k-point, without spin. A cell counts as relaxed if no force is over 0.15 eV/Å. A learned potential proposes how the ions follow a strain or a field, and directions in which it slides are pinned. That can leave one cell's modulus a fifth too high. The moduli are Voigt's averages, an upper bound. Neighbours are counted within 1.32 times the cation's usual distance to its three nearest anions, and their means are over the cations. The mean bond length averages each kind of bond's median. The formation energy is from the elements' crystals and molecules, whose runs had their own cutoff and k-meshes, with no correction. The electrons' responses are plain r²SCAN's. ε∞ is from our DFT code, by perturbation theory on a 3×3×3 mesh, with the cells as VASP had relaxed them. The ions' part of κ is VASP's, with Born charges from a finite field at one k-point. The spectrum is VASP's, of independent electrons on a 3×3×3 mesh, with the empty bands raised by HSE06's shift. Tauc's line is fitted where α is 30,000 to 200,000 per cm, and no gap is given where it ends well below the cells' lowest transitions. The index is at 633 nm, from our DFT code's ε∞, with that spectrum's dispersion.", "check_against_measurements": {"summary": "Against measurements on dense films and bulk glasses of oxides and oxynitrides, this method's mean error, and its root-mean-square error in a change, were: density 1% low and 5% (45 cases); Young's modulus 18% low and 21% (29 cases); index 1% high and 3% (34 cases); dielectric constant κ 3% low and 37% (76 cases); Tauc gap 13% low and 23% (31 cases, and 1 with no value). Over amorphous materials of all sorts, they were 1% high and 2% for 50 bond lengths, and 1% high and 13% for 53 coordination numbers. No formation energy or thermal conductivity was compared. Those cases had ε∞ from VASP's finite field at one k-point, so the index and κ with our DFT code's ε∞ haven't been compared with measurements.", "properties": {"density": {"bar": "met", "least_change_taken_as_resolved": "12%"}, "Young's modulus": {"bar": "missed, with an error in a change of 21% (23% among films), against a bar of 11% and 64% for predicting no change", "least_change_taken_as_resolved": "26%"}, "refractive index": {"bar": "missed, with an error in a change of 4.1% among films, against a bar of 3.5% and 19% for predicting no change", "least_change_taken_as_resolved": "7%"}, "dielectric constant κ": {"bar": "missed, with an error in a change of 37% (45% among films), against a bar of 15% and 90% for predicting no change", "least_change_taken_as_resolved": "57%"}, "mean bond length": {"bar": "missed, with an error in a change of 2.7% among films, against a bar of 2% and 22% for predicting no change", "least_change_taken_as_resolved": "4%"}, "mean coordination number": {"bar": "missed, with an error in a change of 13% (15% among films), against a bar of 10% and 69% for predicting no change", "least_change_taken_as_resolved": "17%"}}}, "atoms_in_the_cell": {"In": 18, "O": 63, "Sn": 18}, "density_g_per_cm3": 6.851, "youngs_modulus_gpa": 100.28, "mean_coordination": 5.722, "mean_bond_length_angstrom": 2.113, "formation_energy_ev_per_atom": -1.767, "static_dielectric_constant": 17.594, "refractive_index": 2.203, "bulk_modulus_gpa": 94.803, "shear_modulus_gpa": 37.879, "electronic_dielectric_constant": 4.526, "hse06_gap_between_levels_at_gamma_ev": 2.061, "failures": [], "structure_from_the_learned_potential": {"cubic_cell_side_angstrom": 10.838, "positions_angstrom": {"In": [[10.141, 6.011, 1.905], [5.664, 3.343, 10.035], [3.548, 8.202, 6.76], [1.539, 8.004, 3.999], [4.875, 7.869, 9.762], [7.969, 5.429, 4.874], [0.063, 1.937, 8.357], [4.141, 10.242, 4.183], [7.937, 0.642, 6.409], [6.198, 6.099, 7.462], [2.283, 10.396, 8.826], [6.431, 8.462, 1.767], [4.473, 5.927, 4.049], [0.819, 4.886, 6.353], [5.256, 0.465, 8.375], [8.0, 0.984, 10.473], [9.172, 10.644, 3.296], [4.226, 0.627, 0.98]], "O": [[2.448, 9.521, 5.464], [0.856, 0.269, 7.448], [7.03, 8.0, 10.062], [9.177, 9.811, 6.959], [2.618, 9.614, 2.795], [10.782, 10.589, 1.804], [1.036, 3.685, 4.492], [2.756, 1.164, 4.851], [4.212, 9.544, 8.643], [7.302, 10.813, 8.577], [2.993, 7.068, 10.528], [5.564, 8.477, 3.601], [4.425, 6.784, 8.079], [0.485, 6.809, 5.522], [3.336, 4.473, 2.766], [4.657, 9.115, 0.679], [4.804, 6.328, 1.83], [6.883, 4.234, 6.478], [3.138, 7.053, 5.05], [1.828, 8.477, 8.035], [5.394, 0.294, 2.641], [3.367, 1.428, 8.64], [7.642, 6.644, 1.602], [1.595, 5.5, 8.371], [7.962, 5.648, 8.454], [9.518, 4.588, 6.15], [3.659, 4.106, 10.529], [6.049, 3.143, 1.413], [6.202, 5.339, 10.523], [1.534, 3.102, 7.275], [10.763, 9.446, 4.74], [2.408, 10.724, 0.126], [9.19, 9.924, 10.152], [10.199, 3.95, 8.875], [8.139, 2.343, 4.264], [8.321, 9.263, 1.94], [9.839, 7.078, 10.695], [6.015, 1.46, 6.726], [8.477, 7.508, 4.996], [7.542, 2.821, 9.308], [8.066, 1.137, 1.792], [8.907, 4.645, 0.605], [7.036, 8.128, 7.322], [3.673, 4.183, 5.407], [10.062, 1.61, 10.392], [9.226, 2.026, 7.12], [0.894, 5.164, 0.655], [4.698, 3.751, 8.065], [6.009, 6.584, 5.454], [5.083, 2.365, 4.221], [10.52, 1.14, 4.404], [6.377, 4.772, 3.672], [1.415, 2.585, 10.187], [0.97, 8.667, 10.672], [10.656, 7.875, 2.486], [2.271, 6.993, 2.232], [2.709, 1.774, 2.05], [7.592, 10.35, 4.698], [9.974, 7.645, 8.148], [5.63, 1.19, 10.405], [9.379, 4.841, 3.401], [5.077, 9.598, 5.978], [10.804, 2.748, 1.898]], "Sn": [[10.514, 3.632, 10.829], [5.207, 3.142, 6.121], [6.623, 1.928, 2.961], [0.901, 7.169, 9.231], [2.634, 8.621, 1.084], [8.043, 6.199, 10.374], [1.11, 0.157, 5.458], [6.362, 5.082, 1.735], [10.064, 3.026, 3.845], [1.037, 1.217, 1.021], [8.282, 9.016, 8.618], [2.773, 3.489, 8.792], [10.006, 8.153, 6.145], [10.012, 8.942, 0.858], [2.948, 5.459, 1.064], [6.688, 8.548, 5.298], [2.898, 2.909, 3.879], [8.504, 3.797, 7.774]]}}, "structure_relaxed_by_dft": {"cubic_cell_side_angstrom": 10.81, "positions_angstrom": {"In": [[10.104, 6.002, 1.902], [5.648, 3.327, 9.999], [3.529, 8.175, 6.755], [1.53, 7.984, 3.992], [4.864, 7.824, 9.748], [7.949, 5.416, 4.86], [0.065, 1.924, 8.349], [4.133, 10.233, 4.182], [7.915, 0.657, 6.36], [6.161, 6.057, 7.449], [2.266, 10.349, 8.82], [6.412, 8.449, 1.769], [4.464, 5.954, 4.014], [0.871, 4.881, 6.327], [5.238, 0.436, 8.332], [7.971, 0.984, 10.441], [9.147, 10.637, 3.284], [4.231, 0.617, 0.969]], "O": [[2.444, 9.499, 5.464], [0.852, 0.256, 7.443], [7.015, 7.986, 10.039], [9.144, 9.791, 6.927], [2.608, 9.601, 2.799], [10.762, 10.569, 1.814], [1.054, 3.698, 4.464], [2.74, 1.169, 4.838], [4.189, 9.493, 8.629], [7.28, 10.786, 8.546], [2.971, 7.046, 10.493], [5.528, 8.434, 3.602], [4.393, 6.746, 8.066], [0.471, 6.779, 5.493], [3.373, 4.464, 2.741], [4.645, 9.099, 0.678], [4.812, 6.338, 1.789], [6.876, 4.213, 6.447], [3.109, 7.02, 5.054], [1.792, 8.441, 8.005], [5.396, 0.28, 2.633], [3.359, 1.412, 8.623], [7.641, 6.636, 1.596], [1.599, 5.475, 8.353], [7.953, 5.63, 8.411], [9.529, 4.515, 6.084], [3.654, 4.095, 10.498], [6.031, 3.138, 1.401], [6.184, 5.336, 10.47], [1.531, 3.074, 7.245], [10.731, 9.426, 4.724], [2.4, 10.702, 0.138], [9.169, 9.902, 10.119], [10.176, 3.949, 8.865], [8.104, 2.329, 4.28], [8.298, 9.254, 1.926], [9.826, 7.056, 10.66], [5.989, 1.456, 6.695], [8.451, 7.485, 4.987], [7.527, 2.818, 9.272], [8.052, 1.157, 1.785], [8.858, 4.625, 0.599], [6.998, 8.095, 7.316], [3.649, 4.183, 5.398], [10.03, 1.597, 10.374], [9.21, 2.006, 7.11], [0.888, 5.148, 0.661], [4.685, 3.749, 8.035], [5.981, 6.565, 5.446], [5.055, 2.359, 4.2], [10.485, 1.153, 4.425], [6.359, 4.76, 3.653], [1.416, 2.582, 10.18], [0.972, 8.656, 10.647], [10.639, 7.862, 2.476], [2.288, 6.975, 2.24], [2.723, 1.78, 2.053], [7.562, 10.315, 4.667], [9.933, 7.611, 8.124], [5.628, 1.174, 10.367], [9.326, 4.825, 3.372], [5.067, 9.589, 5.984], [10.767, 2.743, 1.925]], "Sn": [[10.471, 3.611, 0.01], [5.188, 3.141, 6.097], [6.603, 1.929, 2.951], [0.885, 7.137, 9.218], [2.631, 8.604, 1.087], [8.03, 6.185, 10.327], [1.106, 0.159, 5.458], [6.359, 5.076, 1.717], [10.034, 3.044, 3.893], [1.047, 1.226, 1.045], [8.254, 9.0, 8.588], [2.763, 3.469, 8.768], [9.982, 8.134, 6.129], [9.99, 8.93, 0.857], [2.937, 5.443, 1.052], [6.664, 8.526, 5.296], [2.903, 2.913, 3.861], [8.5, 3.782, 7.741]]}}, "run_times": ["melt and quench on the learned potential PET-MAD-S 1.6 (99 atoms): 2,568 s on 16 vCPUs (Intel Xeon).", "r²SCAN response to a field in our DFT code, 4 runs (99 atoms): 30 to 33 s each on one H100."]}